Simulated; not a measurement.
{"formula": "Cs3LiV2Cl9", "space_group": "C2/m", "property": "relaxed structure and formation energy", "method": {"name": "r²SCAN+U+rVV10 (U = 1 eV on V)", "program": "dft", "known_error": "On oxides and halides with a U in our tests, it missed measured formation enthalpies by 0.03 eV per atom and volumes by 2% on average. Its competing phases and elements may have used any of our builds. Put on one zero, their energies agreed within 0.13 meV per atom in nine of ten, but about one magnetic run in fifty ended in another state."}, "notes": ["A learned potential took the relaxation's first steps, and DFT finished it. No distortion of lower symmetry was looked for, except any that an order of spins or orbitals brings, so the crystal may be unstable against one.", "The hull is built from a list of measured and predicted phases of these elements, in the same method. Most of those were relaxed by a learned potential and then loosely by DFT, which in a few left the potential's cell as it was.", "The energies of the metals with a U, and of O₂, F₂ and Cl₂, each have a shift that is fitted to measured formation enthalpies.", "A label such as Cs1 counts that element's sites, in the structure's order.", "The formation energy is relative to bcc Cs, bcc Li, V's fitted energy and Cl₂'s fitted energy.", "Our list of phases has no other structure of this formula, so none was compared.", "Its gap is called direct or indirect in the zone of the magnetic cell, which is twice as large as the crystal's primitive cell and folds its bands.", "In our tests on five chlorides and bromides, the gap in r²SCAN with a U was up to 1.5 eV too narrow.", "r²SCAN+U+rVV10 can choose the wrong magnetic order, or give one to a crystal that really has none.", "With a U, an order of the d orbitals can distort a crystal far more than it really does."], "caution": "Some of these results are doubtful; see the notes after them.", "values": {"formation_energy_eV_per_atom": -1.966, "energy_above_hull_meV_per_atom": 44, "band_gap_eV": 0.14, "gap_is_direct": true, "least_direct_gap_eV": 0.14, "density_g_per_cm3": 3.62, "volume_Å3_per_atom": 25.29, "magnetic_order": "antiferromagnetic", "kind_of_order_is_decided_in_this_method": true, "net_moment_μB_per_formula_unit": 0.0, "dimensions_of_bonding": 3, "is_polar": false, "nearest_neighbours_Å": {"V–Cl": 2.39, "Li–Cl": 2.6, "Cs–Cl": 3.52}, "neighbours": {"Cs1": "12 Cl at 3.52 to 3.56 Å [CsCl₁₂ cuboctahedron]", "Cs2": "12 Cl at 3.54 to 3.62 Å [CsCl₁₂ cuboctahedron]", "Li": "6 Cl (2 at 2.60 and 4 at 2.61 Å) [LiCl₆ octahedron]", "V": "6 Cl at 2.39 to 2.54 Å [VCl₆ octahedron]", "Cl1 and Cl2": "2 V at 2.49 to 2.54 Å (180° apart) and 4 Cs at 3.54 to 3.62 Å", "Cl3 and Cl4": "1 V at 2.39 to 2.41 Å, 1 Li at 2.60 to 2.61 Å and 4 Cs at 3.52 to 3.57 Å"}, "lowest_mixture_of_other_formulas": [{"formula": "Cs2LiVCl6", "space_group": "P-3m1", "share_of_atoms": 0.667, "formation_energy_eV_per_atom": -2.024, "structure_is_by_analogy": true}, {"formula": "CsVCl3", "space_group": "P6_3/mmc", "share_of_atoms": 0.333, "formation_energy_eV_per_atom": -1.98, "structure_is_from": "the Materials Project"}], "energy_above_that_mixture_meV_per_atom": 44}, "structure": {"cell": {"a": 12.231, "b": 7.123, "c": 8.71, "beta": 90.52}, "sites": [["Cs", "2a", 0, 0, 0], ["Cs", "4i", 0.3325, 0, 0.3398], ["Li", "2c", 0, 0, 0.5], ["V", "4i", 0.3351, 0, 0.831], ["Cl", "2b", 0, 0.5, 0], ["Cl", "4e", 0.25, 0.25, 0], ["Cl", "4i", 0.1721, 0, 0.6772], ["Cl", "8j", 0.085, 0.2572, 0.3245]], "relaxed_in": "r²SCAN+U+rVV10 (U = 1 eV on V)", "before_relaxation": {"source": "a calculated one from the Alexandria database", "space_group": "P-3m1", "cell": {"a": 7.209, "c": 8.857}, "sites": [["Cs", "1a", 0, 0, 0], ["Cs", "2d", "1/3", "2/3", 0.3395], ["Li", "1b", 0, 0, 0.5], ["V", "2d", "1/3", "2/3", 0.8329], ["Cl", "3e", 0.5, 0, 0], ["Cl", "6i", 0.1741, 0.8259, 0.6793]]}}, "notes_on_the_results": {"notes": ["The crystal's relaxation began in space group P-3m1 with 15 atoms in the primitive cell, and didn't keep that symmetry.", "Through its 6 Cl, Li shares corners with 6 V. Through its 6 Cl, V shares corners with 3 Li and 3 V (V–Cl–V 180°). That count leaves out Cs.", "Occupations of the d shells' natural orbitals, out of 1 for each spin, with U = 1 eV on V: V, majority 0.99 × 2, 0.58, 0.21, 0.20 and minority 0.17, 0.16, 0.06, 0.05 × 2.", "The electrons with a U may settle in several states, and this is the lowest that a search found in this cell. The orbitals with a U have less symmetry than the starting structure, and the atoms were free to follow."]}, "run_times": {"relaxation_and_ground_state": ["The learned potential PET-OMat, first guess at the structure, which DFT may not use (15 atoms): 10 s on 4 vCPUs (AMD EPYC).", "r²SCAN+U+rVV10 single point (15 atoms, 36 k-points, spin-polarised): 91 s on 4 vCPUs (Intel Xeon).", "r²SCAN+U+rVV10 search for the lowest filling of the orbitals, 2 runs (spin-polarised, light settings): 81 s (30 atoms, 4 k-points) and 9.8 min (15 atoms, 9 k-points) on 4 vCPUs (Intel Xeon).", "r²SCAN+U+rVV10 single point, 5 runs (15 atoms): from 17 s (36 k-points, spin-polarised) to 41 s (4×4×4 k-mesh, spin-polarised, light settings) on 4 vCPUs (Intel Xeon), summing to 2.0 min.", "r²SCAN+U+rVV10 single point, 13 runs (spin-polarised): from 11 s (15 atoms, 36 k-points, light settings) to 1.7 min (30 atoms, 144 k-points) on 16 vCPUs (Intel Xeon), summing to 5.7 min.", "r²SCAN+U+rVV10 relaxation, 2 runs (spin-polarised, 5 steps): 30 s (15 atoms, 135 k-points) and 50 s (30 atoms, 36 k-points) on 16 vCPUs (Intel Xeon).", "r²SCAN+U+rVV10 single point with band energies, 2 runs (30 atoms, 144 k-points, spin-polarised): 1.8 min (bands at 65 k-points) and 1.8 min (bands at 40 k-points) on 16 vCPUs (Intel Xeon).", "Together these used 3.8 vCPU-hours."]}}